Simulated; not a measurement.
{"formula": "CaAs", "space_group": "P-62m", "property": "Pockels effect", "method": {"name": "r²SCAN perturbation theory for χ⁽²⁾, the Raman tensors and the Born charges, and r²SCAN+rVV10 finite displacements for the vibrations at Γ, in a clamped cell at 0 K and at low optical frequency", "program": "The DFT code, with our own scripts for combining those by Veithen, Gonze and Ghosez's formula", "known_error": "The error of these figures isn't known, since our tests against measurement counted no such run."}, "caution": "The crystal's structure or ground state is in some doubt; see the notes after the results.", "structure": {"cell": {"a": 7.831, "c": 5.884}, "sites": [["Ca", "3f", 0.3156, 0, 0], ["Ca", "3g", 0.6496, 0, 0.5], ["As", "2e", 0, 0, 0.2879], ["As", "4h", "1/3", "2/3", 0.2171]], "relaxed_in": "r²SCAN+rVV10", "starting_structure": "a measured one from the Crystallography Open Database"}, "values": {"largest_r_pm_per_V": null, "largest_n3r_pm_per_V": null, "largest_n3r_over_the_permittivity_along_the_field_pm_per_V": null}, "ground_state": {"method": "r²SCAN+rVV10", "program": "dft", "energy_above_hull_meV_per_atom": 0, "magnetic_order": "none"}, "notes_on_the_results": {"notes": ["This run failed a check, so its figures are only in these notes, as calculated, and aren't given as values. In r²SCAN+rVV10 the gap is only 0.07 eV, under our limit of 0.3 eV, below which a response of third order may be far off. In r²SCAN+rVV10 the gap is only 0.07 eV, under our limit of 0.1 eV, below which the response to a field may not be converged.", "The electrons' response keeps r²SCAN's own gap, which is about 0.1 eV on its k-mesh, though a mesh can miss the band edges. The cell is clamped, as above its acoustic resonances, so the part that a piezoelectric strain adds is left out.", "r in pm/V, with its electrons' and its ions' parts in brackets, and x along a and z along c: r₁₁ = +0.41 (+0.42, −0.01), and symmetry gives the rest.", "The largest coefficient for any polarisation of the light and direction of the field is 0.41 pm/V, for light polarised along a and a field along a. The clamped permittivity along that field is 9.86.", "Of that coefficient, taken as positive, the electrons give +0.42 pm/V and the ions −0.01. The ions' largest parts come from the vibrations at 212 cm⁻¹ (+0.14 pm/V, with its kinetic energy 73% on Ca and 27% on As), 219 cm⁻¹ (−0.12 pm/V, with 76% on Ca and 24% on As) and 181 cm⁻¹ (−0.08 pm/V, with 93% on Ca).", "The electrons' refractive index n at low frequency is 2.523 for light polarised across c and 3.667 along it. A field E changes the refractive index n by −n³rE/2.", "The product n³r reaches 6.56 pm/V, for about the same light and field as r.", "The ratio of n³r to the clamped permittivity along the field reaches 0.67 pm/V, for about the same light and field as r.", "The remaining notes are on the crystal's structure and ground state.", "Learned potentials relaxed some other structures of this formula and put them higher, and DFT didn't calculate them, so one may still be lower.", "In r²SCAN+rVV10, a gap as narrow as this crystal's is often half the real one, or less."]}, "run_times": {"this_property": ["r²SCAN DFPT Raman tensors and χ⁽²⁾ with their ground state (12 atoms, 36 k-points, 1,815-point k-mesh for the density and further k-points of its own for the field's response): 20 min on 16 vCPUs (AMD EPYC).", "r²SCAN+rVV10 finite-difference Γ-point phonons with their ground state (12 atoms, 96 k-points): 69 s on 16 vCPUs (AMD EPYC).", "r²SCAN DFPT permittivity and Born charges with their ground state (12 atoms, 96 k-points, 891-point k-mesh for the density and further k-points of its own for the field's response): 3.4 min on 16 vCPUs (AMD EPYC).", "Together these used 6.5 vCPU-hours."]}}